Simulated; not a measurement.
{"formula": "Fe3Sb4O6F6", "space_group": "R3m", "property": "surface energy and band edges", "of": {"face": "(1 1 -2 0)", "terminations": ["Sb, with O2F (out of O2F2) at 0.38 Å and FeSb2O2 at 1.84 Å beneath it as cut", "F (out of O2F2), with Fe2F2 at 1.46 Å, Sb at 2.56 Å, O2F2 at 2.94 Å and FeSb2O2 at 4.41 Å beneath it as cut"]}, "method": {"name": "r²SCAN+U (U = 2.5 eV on Fe) on a slab", "program": "dft"}, "notes": ["Those differ slightly, which adds to the error of any difference between the runs, and can by itself fail a check.", "The cut isn't flat, but goes round some atoms.", "The slab's two sides differ, so its energy and stress are their means, and any pair of numbers is in the order of the terminations.", "In the slab, the orbitals that have a U started from the crystal's own filling. The free atoms were slightly shaken. The outer ions' other fillings weren't searched, and one may lie lower.", "The slab is bare and stoichiometric. A learned potential (PET-OMat) chose its cut and starting positions, from which r²SCAN+U relaxed it, with its middle held.", "The values leave out spin–orbit coupling.", "The remaining notes are on the crystal's structure and ground state.", "In our tests on oxides, the gap in r²SCAN with a U missed measured ones by 0.5 eV on average, and was about as often too wide as too narrow.", "r²SCAN+U can choose the wrong magnetic order, or give one to a crystal that really has none.", "With a U, an order of the d orbitals can distort a crystal far more than it really does."], "caution": "Some of these results are doubtful; see the notes after them.", "structure": {"cell": {"a": 11.791, "c": 7.104}, "sites": [["Fe", "9b", 0.1654, 0.8346, 0], ["Sb", "3a", 0, 0, 0.9845], ["Sb", "9b", 0.1043, 0.8957, 0.5598], ["O", "9b", 0.0813, 0.9187, 0.8322], ["O", "9b", 0.2519, 0.7481, 0.1675], ["F", "18c", 0.001, 0.2546, 0.1714]], "relaxed_in": "r²SCAN+U (U = 2.5 eV on Fe)", "starting_structure": "a calculated one from the Open Quantum Materials Database", "slab": {"atoms": 76, "thickness_A": 11.8, "surface_cell": {"a": 8.29, "b": 11.66, "gamma": 89.1}}}, "values": {"mean_surface_energy_J_per_m2": null, "ionisation_energy_eV": null, "electron_affinity_eV": null}, "ground_state": {"method": "r²SCAN+U", "program": "dft", "energy_above_hull_meV_per_atom": 7, "magnetic_order": "antiferromagnetic"}, "notes_on_the_results": {"notes": ["The slab, or the cell that it's set against, may not have kept the crystal's state of spins and orbitals. So its figures are unreliable, and none is given as a value.", "The cut breaks 4.1 Fe–F (2.08 Å) and 4.1 Fe–O (2.09 to 2.13 Å) bonds per nm², for the two new faces together.", "The remaining notes are on the crystal's structure and ground state.", "The crystal's relaxation began in space group I-43m with 19 atoms in the primitive cell, and didn't keep that symmetry."], "on_the_method": {"known_error": "None applies, since it gives no value."}}, "run_times": {"this_property": ["The learned potential PET-OMat, first guess at the structure, which DFT may not use (38 atoms): 13 s on 4 vCPUs (AMD EPYC).", "The learned potential PET-OMat, screening and relaxations of candidate slabs, 7 runs: from 10 s (at most 96 atoms) to 14 min (at most 200 atoms, 9 faces) on 16 vCPUs, summing to 33 min.", "r²SCAN+U single point, 12 runs (spin-polarised): from 16 s (38 atoms, 3×3×3 k-mesh) to 37 min (190 atoms, 4 k-points, cell with vacuum) on 16 vCPUs, summing to 77 min.", "r²SCAN+U single point (190 atoms, 20 k-points, spin-polarised, cell with vacuum): 77 min on 32 vCPUs (Intel Xeon).", "r²SCAN+U relaxation in a fixed cell, 7 runs (spin-polarised): from 5.2 min (38 atoms, 32 k-points, 18 steps) to 40 min (114 atoms, 4 k-points, cell with vacuum, 11 steps) on 16 vCPUs, summing to 1.9 h.", "r²SCAN+U single point, 2 runs (190 atoms, 4 k-points, spin-polarised, cell with vacuum): 39 min to 5.1 h each on 32 vCPUs.", "r²SCAN+U single point, with its SCF unconverged (190 atoms, 4 k-points, spin-polarised, cell with vacuum): 33 min on 32 vCPUs (AMD EPYC).", "r²SCAN+U single point, out of memory, 2 runs (190 atoms, spin-polarised, cell with vacuum): 16 s (20 k-points) and 34 s (4 k-points) on 32 vCPUs (Intel Xeon).", "r²SCAN+U single point with band energies (38 atoms, 3×3×3 k-mesh, bands at 1 k-point, spin-polarised): 16 s on 16 vCPUs (Intel Xeon).", "HSE06 single point (38 atoms, 3×3×3 k-mesh, spin-polarised): 1.9 min on 16 vCPUs (AMD EPYC).", "PBEsol+U single point, 2 runs (38 atoms, 4 k-points, spin-polarised): 11 to 13 s each on 4 vCPUs (AMD EPYC).", "PBEsol+U search for the lowest filling of the orbitals (38 atoms, 4 k-points, spin-polarised, light settings): 2.4 min on 4 vCPUs (AMD EPYC).", "HSE06 single point (38 atoms, 3×3×3 k-mesh, spin-polarised): 3.9 min on 32 vCPUs (AMD EPYC).", "Together these used 306 vCPU-hours.", "These runs were for 6 cuts of its faces together."]}}